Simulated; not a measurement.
{"material": "amorphous SiO₂/largely crystalline HfO₂ with an oxide layer of 75% B and 25% Ag", "family": "dipole layers between amorphous silica and largely crystalline hafnia", "design": {"dopant": "Ag", "codopant": "B", "share": 75}, "added_cations_1e14_per_cm2": {"Ag": 1.81, "B": 5.44}, "method": "Learned potentials made this structure. NEP89 quenched the two films, and PET-MAD relaxed them, and then, with every mass set to 25 u, melted the middle of the stack at 5000 K, held it at 3200 K for 4.5 ps, cooled it to 1400 K in 9 ps and then to 100 K, and relaxed it. r²SCAN at 500 eV (PAW, Γ point, dipole correction) then relaxed it for up to 12 steps, towards 0.12 eV/Å. Atoms tagged 0 stayed where the potentials put them, and those tagged 2 moved as one body. The undoped stacks' and crystalline oxides' values were calculated beforehand in the DFT code, with the same PAW files. A threshold shift is the vacuum step of a blank, which is the same stack with a layer of HfO₂, less this stack's.", "check_against_measurements": "This method missed its check: for six elements, differences between mean shifts were 0.32 V off, where 0.25 was allowed and predicting no change gives 0.44. That supports a large change's direction, and not its size. The other quantities are unchecked. No measured shift was compared for Ag. No measured shift was compared for B.", "limits": "There is no silicon channel, gate metal or fixed charge, and the layer was put at the interface by hand. The potentials have no explicit long-range electrostatics. PET-MAD's energies favour large dipoles more than r²SCAN's do, so it probably exaggerates differences between layers. The slab's free faces can set its gap. The melt's height is fixed by an assumed volume for each oxide, which the added thickness mostly repeats.", "note": "This is one small glass. Its step scatters from glass to glass by 0.6 to 1.2 V, depending on the layer, so only the mean of many is a prediction. A state's shares are as the DFT code divides it among the atoms, and another division would give other shares.", "zero_of_the_shifts": "The blank only adds HfO₂ to HfO₂, which should shift nothing, yet its vacuum step lies 0.26 ± 0.05 V from that of the stack with no layer, for an unknown cause. So the zero of these shifts is unsure by about that much, and those from the blank were mostly more negative than the measured ones.", "threshold_shift_of_all_cells_V": {"mean": -0.613, "standard_error": 0.095, "cells": 127, "mean_from_the_stack_with_no_layer": -0.352}, "r2SCAN": {"vacuum_step_hafnia_less_silica_eV": 0.956, "slab_gap_eV": 2.694, "highest_filled_state_shares": {"O": 0.96, "Si": 0.0, "Hf": 0.04, "B": 0.0, "Ag": 0.0}, "lowest_empty_state_shares": {"O": 0.53, "Si": 0.12, "Hf": 0.02, "B": 0.01, "Ag": 0.32}, "threshold_shift_V": -1.922, "largest_force_left_eV_per_angstrom": 0.108, "dopants": {"Ag": {"effective_coordination_number": 3.2, "oxygen_bond_angstrom": 2.402, "share_of_its_oxygens_on_Si": 0.86, "share_of_its_oxygens_on_Hf": 0.14}, "B": {"effective_coordination_number": 2.91, "oxygen_bond_angstrom": 1.371, "share_of_its_oxygens_on_Si": 0.18, "share_of_its_oxygens_on_Hf": 0.71}}, "Si_O_Si_bridges": 42, "oxygens_on_one_Si": 12, "O_O_bonds": 0}, "HSE06_on_that_structure": {"vacuum_step_hafnia_less_silica_eV": 0.955, "slab_gap_eV": 3.755}, "structure_from_the_learned_potentials": {"cell_angstrom": [10.5, 10.5, 29.0], "elements": "O Si Si Si O O O Si O O O O O O O Si O O Si Si O O Si O O Si O O Si O Si O Si O Si O O O Si O O O O O Si Si O O O Si O O O O Si O O Si O O O O O Si O Si O Si Si Si O O O O Hf O O O Hf Hf O Hf O Hf Hf O O Hf O O O O Hf O O O O Hf Hf O O O Hf O O Hf O O O O Hf O Hf Hf O O Hf Hf Hf O O O O O O O O O Hf O O Hf Hf Hf Hf O O O O Hf O O O O O O O B O B B B Ag O B O Ag O B O O O", "tags": "000101011001010100111011011100010111100000010000100101010111101011000101121212111112222212121112122222221121222112121211212212111121221211222111111111111111111111", "positions_angstrom": [[7.743, 0.365, 5.769], [9.655, 6.299, 8.388], [7.18, 1.645, 6.644], [8.481, 5.687, 11.074], [1.966, 5.513, 5.971], [2.806, 4.028, 9.895], [10.245, 7.582, 7.603], [2.262, 9.203, 10.578], [2.274, 0.325, 11.0], [6.762, 8.245, 5.575], [7.498, 1.3, 8.222], [10.133, 0.417, 11.004], [8.402, 5.485, 7.737], [6.459, 10.072, 12.809], [0.429, 5.288, 8.31], [10.149, 9.487, 11.86], [3.124, 0.401, 6.996], [3.268, 7.054, 7.734], [9.842, 9.992, 14.915], [2.034, 3.842, 11.272], [6.286, 8.083, 11.057], [9.973, 4.476, 6.018], [5.628, 6.614, 11.13], [4.569, 6.547, 12.337], [5.882, 6.712, 7.562], [10.113, 4.578, 12.335], [4.012, 8.198, 13.856], [7.222, 10.355, 10.346], [1.796, 0.036, 7.866], [5.55, 1.588, 6.445], [4.544, 6.226, 8.32], [0.806, 8.641, 11.086], [3.195, 3.532, 8.412], [9.104, 6.608, 9.886], [1.805, 1.253, 16.154], [5.81, 0.574, 14.863], [10.234, 3.432, 13.43], [1.057, 1.199, 8.76], [6.973, 10.341, 8.771], [4.412, 6.795, 5.435], [4.245, 4.676, 7.938], [9.366, 8.758, 5.584], [4.045, 2.17, 8.521], [9.227, 5.964, 12.524], [7.913, 9.271, 6.164], [8.308, 4.665, 6.34], [7.144, 5.593, 5.536], [2.264, 9.379, 8.911], [2.825, 0.009, 16.379], [2.872, 6.86, 6.156], [5.365, 10.351, 8.413], [4.693, 6.39, 9.87], [7.734, 9.245, 7.813], [3.382, 8.463, 11.468], [6.051, 6.814, 5.95], [1.0, 2.611, 11.025], [7.751, 3.126, 6.314], [7.155, 9.305, 11.594], [10.463, 9.714, 13.421], [8.526, 0.451, 14.896], [9.125, 4.15, 11.016], [1.903, 3.441, 7.4], [6.876, 5.59, 11.148], [0.908, 4.65, 6.877], [1.058, 5.044, 11.743], [2.808, 9.142, 17.246], [0.64, 10.018, 6.894], [0.274, 8.526, 6.403], [4.538, 0.976, 7.563], [0.962, 1.163, 10.398], [1.712, 7.989, 5.766], [8.681, 8.83, 11.807], [3.311, 7.838, 16.365], [2.212, 5.812, 21.743], [6.787, 0.89, 16.581], [10.185, 2.317, 21.537], [8.365, 6.396, 18.984], [2.212, 9.313, 21.746], [5.191, 2.418, 19.35], [6.349, 5.968, 19.023], [9.016, 9.13, 18.489], [10.225, 5.516, 19.315], [5.665, 2.172, 17.441], [3.678, 9.311, 23.144], [6.342, 0.568, 22.042], [7.458, 2.319, 21.744], [4.93, 5.817, 21.56], [6.342, 7.566, 22.042], [4.252, 5.384, 15.326], [4.973, 0.565, 23.516], [4.53, 5.73, 18.227], [7.788, 4.068, 23.56], [8.569, 7.663, 17.285], [9.844, 3.79, 16.208], [1.006, 4.045, 19.935], [7.455, 9.318, 21.747], [2.47, 2.366, 15.198], [3.678, 2.311, 23.144], [8.935, 2.316, 23.124], [10.227, 7.567, 23.491], [7.787, 0.569, 23.559], [10.183, 5.816, 21.537], [3.677, 5.811, 23.142], [4.93, 9.317, 21.561], [0.73, 7.38, 19.884], [2.921, 4.077, 14.42], [2.53, 7.561, 23.56], [6.11, 7.724, 19.892], [2.53, 4.061, 23.56], [4.973, 7.563, 23.517], [1.098, 0.562, 22.025], [3.499, 3.714, 18.94], [0.232, 9.215, 19.367], [1.098, 4.061, 22.022], [3.598, 1.233, 19.397], [2.53, 0.561, 23.565], [9.238, 2.462, 14.896], [8.935, 5.815, 23.124], [1.924, 2.266, 19.349], [6.271, 4.123, 19.846], [10.228, 4.063, 23.493], [6.333, 9.79, 17.611], [10.226, 0.566, 23.492], [4.973, 4.065, 23.518], [3.607, 9.133, 18.614], [4.931, 2.318, 21.561], [6.231, 0.712, 19.936], [7.501, 2.991, 14.196], [5.362, 9.513, 19.359], [0.972, 0.509, 19.879], [2.213, 2.31, 21.746], [1.55, 6.601, 16.53], [1.097, 7.562, 22.022], [8.934, 9.316, 23.124], [5.262, 7.39, 15.452], [7.457, 5.817, 21.745], [6.083, 2.399, 12.343], [9.26, 3.896, 18.508], [7.788, 7.566, 23.559], [6.342, 4.067, 22.043], [10.183, 9.316, 21.537], [6.35, 5.912, 14.535], [8.446, 2.137, 16.951], [5.255, 3.698, 14.18], [0.398, 0.717, 15.43], [1.266, 8.718, 17.548], [10.232, 6.452, 17.344], [3.436, 4.969, 18.395], [6.48, 8.799, 14.83], [6.246, 9.987, 14.187], [5.424, 4.974, 14.683], [3.933, 7.778, 12.611], [4.248, 1.318, 11.884], [6.635, 6.982, 17.08], [9.181, 3.303, 17.323], [2.208, 5.425, 17.905], [7.976, 2.137, 11.189], [1.345, 1.956, 17.508], [6.306, 2.955, 13.52], [9.571, 8.642, 15.722], [3.013, 3.565, 12.507], [1.622, 5.456, 14.944]]}, "structure_after_r2SCAN": {"cell_angstrom": [10.5, 10.5, 29.0], "elements": "O Si Si Si O O O Si O O O O O O O Si O O Si Si O O Si O O Si O O Si O Si O Si O Si O O O Si O O O O O Si Si O O O Si O O O O Si O O Si O O O O O Si O Si O Si Si Si O O O O Hf O O O Hf Hf O Hf O Hf Hf O O Hf O O O O Hf O O O O Hf Hf O O O Hf O O Hf O O O O Hf O Hf Hf O O Hf Hf Hf O O O O O O O O O Hf O O Hf Hf Hf Hf O O O O Hf O O O O O O O B O B B B Ag O B O Ag O B O O O", "tags": "000101011001010100111011011100010111100000010000100101010111101011000101121212111112222212121112122222221121222112121211212212111121221211222111111111111111111111", "positions_angstrom": [[7.743, 0.365, 5.769], [9.655, 6.299, 8.388], [7.18, 1.645, 6.644], [8.45, 5.775, 11.074], [1.966, 5.513, 5.971], [2.824, 4.087, 9.862], [10.245, 7.582, 7.603], [2.234, 9.289, 10.587], [2.261, 0.409, 10.988], [6.762, 8.245, 5.575], [7.498, 1.3, 8.222], [10.091, 0.562, 10.955], [8.402, 5.485, 7.737], [6.468, 10.329, 12.786], [0.429, 5.288, 8.31], [10.142, 9.681, 11.887], [3.124, 0.401, 6.996], [3.268, 7.054, 7.734], [9.922, 10.438, 14.874], [2.038, 3.964, 11.236], [6.278, 8.13, 11.271], [9.973, 4.476, 6.018], [5.596, 6.668, 11.19], [4.452, 6.588, 12.328], [5.882, 6.712, 7.562], [10.175, 4.793, 12.281], [4.15, 8.424, 13.749], [7.223, 10.317, 10.329], [1.796, 0.036, 7.866], [5.55, 1.588, 6.445], [4.544, 6.226, 8.32], [0.77, 8.78, 11.131], [3.195, 3.532, 8.412], [9.055, 6.669, 9.847], [1.867, 1.756, 16.072], [5.872, 1.004, 14.773], [10.426, 3.721, 13.416], [1.057, 1.199, 8.76], [6.973, 10.341, 8.771], [4.412, 6.795, 5.435], [4.245, 4.676, 7.938], [9.366, 8.758, 5.584], [4.045, 2.17, 8.521], [9.249, 6.147, 12.466], [7.913, 9.271, 6.164], [8.308, 4.665, 6.34], [7.144, 5.593, 5.536], [2.264, 9.379, 8.911], [2.89, 0.511, 16.242], [2.872, 6.86, 6.156], [5.365, 10.351, 8.413], [4.748, 6.484, 9.854], [7.734, 9.245, 7.813], [3.366, 8.527, 11.419], [6.051, 6.814, 5.95], [1.021, 2.714, 10.994], [7.751, 3.126, 6.314], [7.147, 9.404, 11.679], [10.535, 10.096, 13.385], [8.588, 0.866, 14.877], [9.14, 4.268, 11.036], [1.903, 3.441, 7.4], [6.851, 5.649, 11.181], [0.908, 4.65, 6.877], [1.08, 5.221, 11.578], [2.842, 9.642, 17.118], [0.64, 10.018, 6.894], [0.274, 8.526, 6.403], [4.538, 0.976, 7.563], [0.969, 1.256, 10.392], [1.712, 7.989, 5.766], [8.687, 8.996, 11.935], [3.313, 8.334, 16.222], [2.278, 6.42, 21.628], [6.846, 1.369, 16.512], [10.251, 2.925, 21.422], [8.404, 6.965, 18.932], [2.278, 9.92, 21.631], [5.276, 2.989, 19.224], [6.378, 6.555, 18.99], [9.084, 9.698, 18.379], [10.265, 6.086, 19.25], [5.742, 2.7, 17.309], [3.744, 9.919, 23.029], [6.408, 1.176, 21.927], [7.524, 2.927, 21.629], [4.996, 6.425, 21.445], [6.408, 8.174, 21.927], [4.351, 5.741, 15.271], [5.039, 1.173, 23.401], [4.611, 6.312, 18.048], [7.854, 4.676, 23.446], [8.626, 8.186, 17.247], [9.831, 4.327, 16.113], [1.103, 4.646, 19.797], [7.521, 9.926, 21.632], [2.527, 2.891, 15.14], [3.744, 2.919, 23.029], [9.001, 2.924, 23.01], [10.293, 8.175, 23.376], [7.853, 1.177, 23.444], [10.249, 6.424, 21.422], [3.743, 6.419, 23.027], [4.996, 9.925, 21.446], [0.779, 7.975, 19.767], [2.972, 4.564, 14.307], [2.596, 8.169, 23.445], [6.151, 8.344, 19.786], [2.596, 4.669, 23.445], [5.039, 8.171, 23.402], [1.164, 1.17, 21.91], [3.583, 4.266, 18.732], [0.287, 9.812, 19.272], [1.164, 4.669, 21.907], [3.694, 1.771, 19.288], [2.596, 1.169, 23.45], [9.311, 2.888, 14.885], [9.001, 6.423, 23.009], [2.014, 2.839, 19.247], [6.324, 4.696, 19.741], [10.294, 4.671, 23.378], [6.379, 10.305, 17.551], [10.292, 1.174, 23.377], [5.039, 4.673, 23.403], [3.658, 9.638, 18.468], [4.997, 2.926, 21.446], [6.31, 1.307, 19.817], [7.612, 3.395, 14.065], [5.354, 10.126, 19.293], [1.056, 1.099, 19.771], [2.279, 2.918, 21.631], [1.54, 7.137, 16.356], [1.163, 8.17, 21.907], [9.0, 9.924, 23.009], [5.316, 7.747, 15.5], [7.523, 6.425, 21.63], [6.174, 2.716, 12.26], [9.282, 4.45, 18.435], [7.854, 8.174, 23.444], [6.408, 4.675, 21.928], [10.249, 9.924, 21.422], [6.426, 6.34, 14.473], [8.524, 2.622, 16.904], [5.367, 4.131, 14.009], [0.466, 1.205, 15.329], [1.297, 9.27, 17.426], [10.284, 6.972, 17.286], [3.525, 5.521, 18.176], [6.481, 9.212, 14.886], [6.265, 10.356, 14.178], [5.519, 5.378, 14.583], [3.94, 7.902, 12.573], [4.281, 1.571, 12.16], [6.718, 7.454, 17.029], [9.21, 3.842, 17.259], [2.312, 5.96, 17.647], [8.085, 2.117, 11.334], [1.398, 2.45, 17.421], [6.409, 3.351, 13.401], [9.703, 9.065, 15.652], [3.026, 3.761, 12.464], [1.7, 5.985, 14.75]]}, "run_times": ["melt and quench of 2 cells with the learned potential PET-MAD, 64 runs (162 atoms): 2,825 to 5,617 s each on 4 vCPUs (AMD EPYC, Intel Xeon).", "r²SCAN relaxation, 127 runs (162 atoms): 125 to 1,172 s each on 16 vCPUs (AMD EPYC, Intel Xeon).", "HSE06 single point, 4 runs (162 atoms): 470 to 717 s each on 16 vCPUs (AMD EPYC, Intel Xeon)."]}